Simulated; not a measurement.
{"formula": "ScHf2Fe4Ge4", "space_group": "Immm", "property": "orbital make-up of the electronic states", "method": {"name": "r²SCAN, with Löwdin's projections of the states", "program": "our DFT code", "known_error": "In our tests on 61 crystals, our DFT code and VASP agreed within 0.05 eV on a centre and 1 point on a share nine times in ten, but another choice of orbitals often changes a share by 10 to 60% of itself, and typically moves a centre by 0.1 eV, or by 0.3 for an early metal's d and 0.7 for a metal's p."}, "notes": ["Our DFT code projects the states on free atoms' orbitals, made orthogonal by Löwdin's method, and our own script averages over energy, so counts and shares are approximate.", "A shell's centre is the mean energy of the middle 80% of its filled states, over all its element's atoms, and its marks are the means around their 10% and 90% points. Its count includes its share of the bonds, so a formally empty shell has one too.", "Energies are from the Fermi level, and states are counted down to −12 eV, or −17 for Sc 3d, Hf 5d, Ge 4s and Ge 4p. A shell may have gaps between its marks, so its centre is a mean and needn't be a level. Weight in a distant band can pull a mark far out, and the centre too.", "Densities of states are of both spins, and are converged to about 5%, except beside narrow peaks and in dips. Those at the Fermi level are averaged over about 0.1 eV, so beside a steep edge they take in its tail.", "The rest of the states lies in shells that aren't named, such as most elements' outer s, or in no orbital, as between the atoms. Most metals' empty p shells aren't projected on, so their neighbours' counts and shares take in part of that weight.", "The d shell of Sc is wide enough to take in part of the neighbours' states, so its weight in the filled states and at the Fermi level can be too high.", "These states are calculated without spin–orbit coupling, which would split Hf 5d.", "The remaining notes are on the crystal's structure and ground state.", "r²SCAN puts the magnetic metals Cr, Fe and Co too low in energy beside many of their compounds, so one that has been made can seem unstable, most of all where that element is among its competing phases.", "r²SCAN can give a metal moments that are too large, or that the real one lacks, and can choose the wrong order."], "caution": "The crystal's structure or ground state is in some doubt; see the notes after the results.", "structure": {"cell": {"a": 3.961, "b": 6.626, "c": 12.981}, "sites": [["Sc", "2a", 0, 0, 0], ["Hf", "4j", 0.5, 0, 0.3728], ["Fe", "8l", 0, 0.3156, 0.3252], ["Ge", "4h", 0, 0.1956, 0.5], ["Ge", "4i", 0, 0, 0.221]], "relaxed_in": "r²SCAN", "starting_structure": "a calculated one from the Open Quantum Materials Database"}, "values": {"filled_shells": {"Sc 3d": {"electrons_per_atom": 1.9, "centre_eV": -2.19, "lower_mark_eV": -6.3, "upper_mark_eV": -0.4}, "Hf 5d": {"electrons_per_atom": 3.2, "centre_eV": -2.72, "lower_mark_eV": -7.6, "upper_mark_eV": -0.6}, "Fe 3d": {"electrons_per_atom": 6.8, "centre_eV": -2.55, "lower_mark_eV": -4.5, "upper_mark_eV": -0.8}, "Ge 4s": {"electrons_per_atom": 1.4, "centre_eV": -9.58, "lower_mark_eV": -11.1, "upper_mark_eV": -5.6}, "Ge 4p": {"electrons_per_atom": 3.2, "centre_eV": -3.66, "lower_mark_eV": -6.1, "upper_mark_eV": -1.4}}, "states_at_the_fermi_level_per_eV_per_atom": 0.44, "mean_states_per_eV_per_atom_in_ranges_from_the_fermi_level": {"−1.5 to 0 eV": 0.73, "−0.3 to 0 eV": 0.43, "0 to 0.3 eV": 0.53, "0 to 1.5 eV": 0.65}, "shares_at_the_fermi_level_percent": {"Fe 3d": 57, "Hf 5d": 17, "Sc 3d": 11, "Ge 4p": 9, "Ge 4s": 1, "the rest": 6}, "states_at_the_fermi_level_per_eV_per_atom_of_its_element": {"Sc 3d": 0.52, "Hf 5d": 0.41, "Fe 3d": 0.69, "Ge 4s": 0.009, "Ge 4p": 0.11}}, "ground_state": {"method": "r²SCAN", "program": "our DFT code", "energy_above_hull_meV_per_atom": 33, "magnetic_order": "antiferromagnetic"}, "notes_on_the_results": {"notes": ["Within 1.5 eV of the Fermi level the density of states, per eV and atom and averaged over about 0.1 eV, is highest (1.07) at −0.95 eV. Within 1.5 eV of the Fermi level it is lowest (0.41) at −0.30 eV.", "The remaining notes are on the crystal's structure and ground state.", "In its magnetic order, a distortion shifts atoms by up to 0.02 Å, which is averaged out in the structure that is given."]}, "run_times": {"this_property": ["Our DFT code, r²SCAN single point with density of states (22 atoms, 6×6×6 k-mesh, 1,210-point k-mesh for the density of states, spin-polarised): 3.5 min on 16 vCPUs (AMD EPYC)."]}}